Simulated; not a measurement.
{"material": "amorphous Nb₇₀Ge₃₀", "nominal_atomic_percent": {"Ge": 30.0, "Nb": 70.0}, "how_its_cells_were_made": "The learned potential PET-MAD-S 1.6 cooled 6 melts of about 100 atoms (starting temperature 2200 to 2500 K) at 17 to 20 K/ps, with its pressure corrected to DFT's, to 45% of their starting temperature, and then to 300 K in a few ps. VASP, in r²SCAN at one k-point, without spin, then relaxed each glass's atoms and volume at 0 K. So fast a quench leaves more disorder than a real glass has, and the composition may really crystallise or unmix.", "cell": "Number 6 of 6. One cell's values scatter about the glass's.", "atoms_in_the_cell": {"Ge": 30, "Nb": 70}, "structure": {"method": "A learned potential's quench, relaxed in r²SCAN by VASP.", "cubic_cell_side_angstrom": 12.04, "positions_angstrom": {"Ge": [[8.06, 1.78, 8.08], [5.44, 6.24, 4.43], [5.2, 0.88, 0.35], [6.84, 10.61, 6.23], [2.06, 9.9, 11.45], [1.13, 5.81, 0.63], [2.86, 1.1, 1.88], [8.34, 5.07, 0.33], [7.98, 9.47, 2.69], [11.58, 11.98, 4.45], [5.82, 10.09, 8.41], [2.47, 7.71, 10.35], [9.65, 3.84, 2.21], [3.22, 9.57, 3.65], [9.41, 6.97, 5.95], [12.02, 2.01, 7.68], [1.35, 4.97, 4.74], [8.94, 11.52, 11.04], [2.77, 0.42, 8.79], [11.6, 8.94, 1.75], [5.96, 3.86, 11.02], [10.06, 9.18, 9.48], [2.0, 9.21, 6.35], [8.11, 5.48, 8.03], [4.99, 2.26, 5.66], [5.37, 8.77, 0.02], [11.98, 1.52, 11.56], [7.89, 0.52, 2.92], [3.29, 4.42, 8.51], [10.96, 4.14, 9.21]], "Nb": [[5.68, 5.8, 1.02], [0.57, 8.75, 8.67], [4.1, 11.64, 6.14], [3.86, 4.62, 5.78], [7.03, 1.3, 10.52], [3.58, 5.36, 11.16], [0.16, 7.18, 5.93], [2.83, 2.9, 3.74], [7.41, 9.4, 10.44], [2.56, 6.96, 7.79], [10.17, 1.51, 9.68], [4.84, 8.71, 6.26], [12.03, 11.57, 9.19], [11.5, 11.0, 11.84], [11.02, 3.99, 11.81], [7.78, 8.23, 7.78], [0.36, 9.47, 4.27], [9.77, 2.01, 4.05], [9.55, 1.46, 0.7], [0.95, 5.55, 10.02], [1.07, 11.67, 6.73], [5.39, 8.21, 2.67], [9.04, 10.76, 4.83], [10.7, 9.71, 6.8], [4.05, 10.72, 1.38], [7.65, 7.58, 0.8], [2.34, 0.44, 11.48], [3.05, 7.83, 1.14], [2.86, 7.24, 4.75], [10.81, 6.69, 8.17], [9.5, 9.15, 0.31], [8.47, 3.69, 10.08], [5.55, 0.67, 8.08], [0.29, 2.39, 5.13], [0.69, 6.93, 3.03], [5.73, 3.73, 3.45], [10.14, 0.6, 6.7], [5.98, 3.52, 8.15], [0.23, 4.09, 2.55], [10.22, 11.16, 2.27], [5.49, 6.27, 7.31], [4.73, 11.09, 10.6], [3.11, 9.88, 8.63], [7.4, 1.2, 5.59], [7.26, 8.13, 4.98], [10.5, 6.35, 1.48], [7.81, 5.68, 3.04], [5.27, 1.04, 3.11], [9.95, 8.08, 3.63], [1.38, 2.77, 9.71], [4.95, 7.94, 9.49], [6.81, 6.2, 10.2], [4.42, 3.24, 1.11], [7.21, 4.44, 5.58], [1.85, 3.28, 0.46], [9.69, 3.54, 6.91], [8.51, 11.17, 8.34], [3.15, 5.39, 2.54], [2.4, 0.09, 4.26], [10.63, 4.99, 4.52], [6.94, 10.97, 0.85], [9.44, 6.78, 10.58], [5.8, 10.7, 3.84], [7.19, 2.72, 1.24], [0.76, 4.6, 7.28], [11.9, 7.88, 11.31], [4.09, 2.26, 10.12], [1.34, 10.84, 1.96], [2.65, 2.26, 6.92], [0.23, 1.4, 2.15]]}}, "density": {"method": "The volume that VASP's r²SCAN gave after the learned potential's quench.", "known_error": "Against 31 measured amorphous metals it was 3% high on average, and its root-mean-square error in a change was 9%.", "g_per_cm3": 8.26}, "resistivity": {"method": "Calculated by the Kubo–Greenwood formula, in r²SCAN without spin, by our plane-wave PAW DFT code, at 500 eV on a shifted 3×3×3 mesh. The formula's delta function is broadened to a half-width of 0.1 eV at 1/e of its height. The conductivity is averaged over the axes. The structure is VASP's relaxed one, with no thermal motion, so the temperature enters only by the Fermi function. Spin–orbit coupling, localisation beyond the cell, and a real sample's impurities, voids and surfaces are left out.", "known_error": "It narrowly missed our bar on 93 measured amorphous metals with under 40% of Mn, Fe and Co. It was about 10% low on average, and the root-mean-square error of the logarithm was 26% (32% among films), against 53% for one constant. By a split made afterwards, the 71 that are based on transition metals give 21% against 28%, with 83% of clearly different pairs in the right order, where our bar is 85%. All ten that measure over 300 µΩ cm came out at 0.4 to 0.7 of that. Only one of the 93 held nitrogen, and none was a boride or phosphide of an early transition metal.", "cautions": ["Some of these results are doubtful; see the notes after them."], "at_300_k_microohm_cm": 186.0, "at_other_broadenings_microohm_cm": {"0.05 eV": 203.0, "0.2 eV": 173.0, "0.4 eV": 163.0}, "notes_on_the_results": {"cautions": ["In this cell, the program found no broadening at which the conductivity is level at 300 K.", "Among the checked alloys that were calculated at 100 to 200 µΩ cm, one constant did as well as this method (22%), so a small difference from another such alloy may not be real."]}}, "density_of_states": {"method": "Our sums over the same levels, in r²SCAN without spin, by our plane-wave PAW DFT code, each broadened by exp(−x²/s²) with s = 0.15 eV, and counting both spins.", "known_error": "It wasn't checked against measurements. A measured Sommerfeld coefficient is larger than the bare one, by the electrons' coupling to vibrations and spins.", "at_the_fermi_level_per_ev_and_atom": 0.58}, "run_times": ["r²SCAN ground state and Kubo–Greenwood sums in our DFT code (100 atoms): 279 s on 16 vCPUs (AMD EPYC)."]}